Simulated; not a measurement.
{"formula": "Mg2Ga2Te5", "space_group": "P-3m1", "property": "lattice thermal conductivity", "of": {"temperature_K": 600}, "method": {"name": "the phonons' Boltzmann equation with three-phonon, four-phonon and isotope scattering, and wave-like tunnelling between branches, on forces from r²SCAN+rVV10", "program": "The DFT code, phono3py 4.13 and FourPhonon 1.3, with our own scripts for the force constants", "known_error": "In our tests near 300 K, some in PBEsol, crystals that were too anharmonic for this method or had imaginary modes came out at 0.3 to 4 times the measured value."}, "notes": ["The crystal is taken as perfectly ordered, and any mixing of its elements on one kind of site, as in a solid solution, would usually lower the conductivity, and greatly if their masses differ widely.", "An element's sites are numbered in the order in which the structure lists them.", "Wavevectors q are in the reciprocal axes of the conventional cell.", "The values leave out spin–orbit coupling.", "The remaining notes are on the crystal's structure and ground state.", "The ground state's two gaps alone don't show whether spin–orbit coupling has inverted the bands.", "With spin–orbit coupling a gap in r²SCAN+rVV10 is usually too narrow, unless the bands are inverted, so it needn't be nearer the real one than the gap without."], "caution": "Some of these results are doubtful; see the notes after them.", "structure": {"cell": {"a": 4.216, "c": 17.342}, "sites": [["Mg", "2d", "1/3", "2/3", 0.1], ["Ga", "2d", "1/3", "2/3", 0.6683], ["Te", "1a", 0, 0, 0], ["Te", "2d", "1/3", "2/3", 0.3998], ["Te", "2d", "1/3", "2/3", 0.814]], "relaxed_in": "r²SCAN+rVV10", "starting_structure": "a calculated one, made by putting other elements into a structure from the Materials Project or the Crystallography Open Database and relaxing it with the learned potential PET-OMat"}, "values": {"conductivity_W_per_m_K": null}, "ground_state": {"method": "r²SCAN+rVV10", "program": "dft", "energy_above_hull_meV_per_atom": 26, "magnetic_order": "none"}, "notes_on_the_results": {"notes": ["The conductivity isn't settled, since in displacements as large as thermal motion's at 600 K the cubic forces are 30.6% of the harmonic ones, and we trust force constants of the lattice at rest only up to 30%. Its phonons' widths are on average 6.9% of their frequencies. The fitted force constants give no imaginary phonon.", "The solution itself came to 1.31 W/(m K), as a mean over directions. That and the figures below may be far off, and count as no values. In our tests, crystals that were too anharmonic mostly came out at 0.4 to 0.9 times their measured conductivities, but CuI at 4 times. The force constants were fitted to the forces in 100 randomly displaced supercells, with Born charges found by perturbation theory with r²SCAN.", "By direction, the solution came to 1.74 W/(m K) in the plane of a and b, and 0.46 along c. The lowest isn't settled, since much of it is tunnelling between modes, which this method overestimates across weakly bound layers or chains.", "The heat capacity is 1.38 MJ/(m³ K). In displacements as large as classical thermal motion's, the cubic forces are 31% of the harmonic ones. The strongest bonds set that figure, which says little of a loosely held atom. Over all the modes, most of which carry little heat, the phonons' widths are on average 6.9% of their frequencies, and would be 4.5% without four-phonon scattering. Four-phonon collisions make 23% of the scattering of those that carry the heat.", "Half of the heat is carried by phonons below 41 cm⁻¹, and nine tenths below 76, in a spectrum that reaches 271. Half is carried by free paths of over 9.1 nm, in modes that hold 1.9% of the heat capacity. Half is carried by phonons that are faster than 1.7 km/s, and half by those that live longer than 5.6 ps. These medians follow whichever modes still carry the heat, so more scattering can raise them.", "By frequency, in steps of 10 cm⁻¹ from zero, the shares of the heat are 3, 17, 19, 10, 12, 12, 13, 6 and 3%, with 4% above 90. By branch, counted from the lowest at each wavevector, the first 6 carry 17, 19, 16, 8, 7 and 7%, and the other 21 together 24%.", "These are the 8 modes with the largest shares of the heat on this mesh of 867 wavevectors, each with its number of equivalent wavevectors, its frequency, speed and lifetime, and their joint share: branch 3 at q = (1/17, 0, 0), ×6, 20 cm⁻¹, 3.6 km/s, 33 ps, 6.5%; branch 2 at q = (1/17, 0, 0), ×6, 10 cm⁻¹, 1.9 km/s, 86 ps, 4.5%; branch 1 at q = (1/17, 0, 0), ×6, 9 cm⁻¹, 1.8 km/s, 69 ps, 3.3%; branch 3 at q = (1/17, 0, 1/3), ×6, 23 cm⁻¹, 2.5 km/s, 23 ps, 2.3%; branch 3 at q = (0, 1/17, 1/3), ×6, 23 cm⁻¹, 2.5 km/s, 20 ps, 2.1%; branch 2 at q = (0, 1/17, 1/3), ×6, 17 cm⁻¹, 1.7 km/s, 41 ps, 1.8%; branch 2 at q = (1/17, 1/17, 1/3), ×12, 22 cm⁻¹, 1.8 km/s, 22 ps, 1.8%; branch 2 at q = (1/17, 0, 1/3), ×6, 16 cm⁻¹, 1.7 km/s, 36 ps, 1.7%. The modes nearest Γ also stand for the longer waves that the mesh misses, so their shares, and those of the lowest frequencies, depend on the mesh. The four-phonon rates are sampled at random, so the lifetime and share of a mode that is scattered mostly that way can be far off.", "It would be 35% higher without four-phonon scattering, 1% higher with one isotope of each element, and 3% lower by relaxation times, which treat every collision as resisting the flow. Tunnelling between modes gives 11% of it, or 0.14 W/(m K), which is left out of the shares of the heat above. Our own correction for the longest sound waves, which phono3py's mesh samples poorly, gives 10% of the conductivity. In grains of 100 nm, whose walls scatter every phonon, it is 1.05 W/(m K), or 80% as much. That includes 0.14 W/(m K) of tunnelling, which was calculated again with the walls' scattering added to the modes' widths. Of the heat in those grains, tunnelling aside, half is carried below 48 cm⁻¹ and nine tenths below 79, and the lowest three branches carry 43%. Tunnelling isn't calculated again for the mean values without four-phonon scattering and with one isotope of each element, but is held at 0.14 W/(m K).", "By the fitted force constants, the lowest optical mode at Γ is 27 cm⁻¹, moving the atoms mostly perpendicular to c, with 67% of its kinetic energy on Te (57% on Te2) and 33% on Ga; and the lowest mode of the waves that double the cell, at A, is 13 cm⁻¹, moving the atoms mostly perpendicular to c, with 80% of its kinetic energy on Te (39% on Te3 and 22% on Te2) and 12% on Ga. Under 40 cm⁻¹ the fit can be off by tens of cm⁻¹, and can hide a weak instability. A mode can be low because its atoms are heavy, so these shares needn't show which atom is held most loosely.", "At 600 K its phonons are strongly damped. Heat then also shifts their frequencies, which is left out, and can change the value by a third or more.", "A separate calculation of its harmonic spectrum, by frozen waves, found no imaginary mode at its own wavevectors.", "The remaining notes are on the crystal's structure and ground state.", "In r²SCAN+rVV10, a gap as narrow as this crystal's is often half the real one, or less."]}, "run_times": {"this_property": ["Drawing of randomly displaced supercells: 2 s on 4 vCPUs (AMD EPYC).", "r²SCAN+rVV10 single point, 104 runs: from 16 s (36 atoms, 18 k-points) to 80 s (45 atoms, 24 k-points) on 16 vCPUs, summing to 52 min.", "r²SCAN DFPT permittivity and Born charges with their ground state (9 atoms, 225 k-points, further k-points of its own for the field's response): 2.6 min on 4 vCPUs (Intel Xeon Platinum 8488C).", "phono3py and FourPhonon, phonon Boltzmann transport with three-phonon scattering and randomly sampled four-phonon processes, after a fit of force constants to given forces (9 atoms, 867 three-phonon q-points): 2.8 min on 16 vCPUs (AMD EPYC).", "Together these used 15 vCPU-hours."]}}